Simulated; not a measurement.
{"formula": "Rh3AgZn4", "space_group": "P4/mmm", "property": "orbital make-up of the electronic states", "method": {"name": "r²SCAN, with Löwdin's projections of the states", "program": "our DFT code", "known_error": "In our tests on 61 crystals, our DFT code and VASP agreed within 0.05 eV on a centre and 1 point on a share nine times in ten, but another choice of orbitals often changes a share by 10 to 60% of itself, and typically moves a centre by 0.1 eV, or by 0.3 for an early metal's d and 0.7 for a metal's p."}, "notes": ["Our DFT code projects the states on free atoms' orbitals, made orthogonal by Löwdin's method, and our own script averages over energy, so counts and shares are approximate.", "A shell's centre is the mean energy of the middle 80% of its filled states, over all its element's atoms, and its marks are the means around their 10% and 90% points. Its count includes its share of the bonds, so a formally empty shell has one too.", "In our tests against measurement (in arXiv:1505.05245 and arXiv:2007.11150), r²SCAN put the d states of Zn and Cd 1.6 to 3.2 eV too high.", "Energies are from the Fermi level, and states are counted down to −12 eV, or −17 for Zn 3d. A shell may have gaps between its marks, so its centre is a mean and needn't be a level. Weight in a distant band can pull a mark far out, and the centre too.", "Densities of states are of both spins, and are converged to about 5%, except beside narrow peaks and in dips. Those at the Fermi level are averaged over about 0.1 eV, so beside a steep edge they take in its tail."], "caution": "Some of these results are doubtful; see the notes after them.", "structure": {"cell": {"a": 4.244, "c": 6.089}, "sites": [["Rh", "1a", 0, 0, 0], ["Rh", "1b", 0, 0, 0.5], ["Rh", "1c", 0.5, 0.5, 0], ["Ag", "1d", 0.5, 0.5, 0.5], ["Zn", "4i", 0, 0.5, 0.2393]], "relaxed_in": "r²SCAN", "starting_structure": "a guess, made by putting other elements into another crystal's structure, and relaxing or resizing it with learned potentials"}, "values": {"filled_shells": {"Rh 4d": {"electrons_per_atom": 8.8, "centre_eV": -2.01, "lower_mark_eV": -4.7, "upper_mark_eV": -0.7}, "Ag 4d": {"electrons_per_atom": 9.8, "centre_eV": -5.37, "lower_mark_eV": -7.1, "upper_mark_eV": -3.7}, "Zn 3d": {"electrons_per_atom": 10.0, "centre_eV": -7.06, "lower_mark_eV": -7.5, "upper_mark_eV": -6.1}}, "states_at_the_fermi_level_per_eV_per_atom": 0.22, "mean_states_per_eV_per_atom_in_ranges_from_the_fermi_level": {"−1.5 to 0 eV": 0.99, "−0.3 to 0 eV": 0.27, "0 to 0.3 eV": 0.21, "0 to 1.5 eV": 0.27}, "shares_at_the_fermi_level_percent": {"Rh 4d": 56, "Zn 3d": 2, "Ag 4d": 1, "the rest": 41}, "states_at_the_fermi_level_per_eV_per_atom_of_its_element": {"Rh 4d": 0.33, "Ag 4d": 0.019, "Zn 3d": 0.011}}, "ground_state": {"method": "r²SCAN", "program": "our DFT code", "energy_above_hull_meV_per_atom": 0, "magnetic_order": "none"}, "notes_on_the_results": {"notes": ["Within 1.5 eV of the Fermi level the density of states, per eV and atom and averaged over about 0.1 eV, is highest (1.77) at −1.05 eV. It stays above half of that from −1.98 to −0.53 eV, which reaches beyond those 1.5 eV. Within 1.5 eV of the Fermi level it is lowest (0.19) at +0.40 eV.", "The rest of the states lies in shells that aren't named, such as most elements' outer s, or in no orbital, as between the atoms. At the Fermi level it is so large that the named shells are a poor description. Most metals' empty p shells aren't projected on, so their neighbours' counts and shares take in part of that weight."]}, "run_times": {"this_property": ["Our DFT code, r²SCAN single point with density of states (8 atoms, 486 k-points, 2,816-point k-mesh for the density of states): 14 s on 16 vCPUs (AMD EPYC)."]}}